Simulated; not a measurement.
{"formula": "MgCdSe2", "space_group": "R3m", "property": "dielectric response", "method": {"name": "r²SCAN perturbation theory for the field, and r²SCAN+rVV10 finite displacements for the vibrations, at 0 K", "program": "dft", "known_error": "In our tests against measurements, in r²SCAN, electronic permittivities of main-group and closed-shell compounds were typically 4% too high (65 crystals), and static ones under 20 were 4% off (85, mostly measured at room temperature)."}, "notes": ["The indices and the reflectance, at normal incidence, hold well below the gap and above the vibrations, and the polarisability is by Clausius and Mossotti's relation. A single permittivity is a mean over directions, and the single index and the reflectance follow from the mean electronic permittivity. The principal indices are listed lowest first, and the birefringence is their spread.", "Tensors have x along a and y in the plane of a and b, and a Born tensor is that of the atom at its site's listed position, with a row for each direction of the field. An element's sites are numbered in the structure's order.", "The listed frequencies are harmonic, at Γ and transverse, with each degenerate set given once. Stability away from Γ wasn't calculated.", "The static permittivity is for a cell that keeps its shape, so it leaves out any part from a piezoelectric strain.", "The remaining notes are on the crystal's structure and ground state.", "The gap in r²SCAN+rVV10 is typically 20 to 30% too narrow, by our tests."], "values": {"static_permittivity": 8.0, "electronic_permittivity": 5.21, "ionic_permittivity": 2.79, "refractive_index": 2.28, "principal_refractive_indices": [2.271, 2.288, 2.288], "birefringence": 0.018, "reflectance_below_the_gap": 0.153, "electronic_polarisability_Å3_per_formula_unit": 15.2, "static_permittivity_tensor": [[8.06, 0, 0], [0, 8.06, 0], [0, 0, 7.9]], "electronic_permittivity_tensor": [[5.24, 0, 0], [0, 5.24, 0], [0, 0, 5.16]], "born_charges_e": [{"site": "Mg", "mean": 1.94, "tensor": [[1.87, 0, 0], [0, 1.87, 0], [0, 0, 2.06]]}, {"site": "Cd", "mean": 2.14, "tensor": [[2.2, 0, 0], [0, 2.2, 0], [0, 0, 2.01]]}, {"site": "Se1", "mean": -1.95, "tensor": [[-1.91, 0, 0], [0, -1.91, 0], [0, 0, -2.04]]}, {"site": "Se2", "mean": -2.12, "tensor": [[-2.17, 0, 0], [0, -2.17, 0], [0, 0, -2.04]]}], "infrared_active_frequencies_cm-1": [43, 150, 173, 179, 273, 286], "permittivity_that_each_adds": [0.1, 0.23, 1.0, 0.27, 0.78, 0.41], "other_optical_frequencies_cm-1": [], "highest_polar_longitudinal_frequency_cm-1": 322}, "structure": {"cell": {"a": 4.256, "c": 20.802}, "sites": [["Mg", "3a", 0, 0, 0], ["Cd", "3a", 0, 0, 0.4979], ["Se", "3a", 0, 0, 0.3709], ["Se", "3a", 0, 0, 0.8768]], "relaxed_in": "r²SCAN+rVV10", "starting_structure": "a calculated one from the Alexandria database"}, "ground_state": {"method": "r²SCAN+rVV10", "program": "dft", "energy_above_hull_meV_per_atom": 15, "magnetic_order": "none"}, "notes_on_the_results": {"notes": ["Of the 2.79 that the ions add to the mean permittivity, 1.00 comes from the vibration at 173 cm⁻¹ (kinetic energy 63% Se and 37% Cd), 0.78 from that at 273 cm⁻¹ (76% Mg and 24% Se) and 0.41 from that at 286 cm⁻¹ (86% Mg and 14% Se). The lowest vibration that adds 0.1 or more is at 43 cm⁻¹ (60% Se, 25% Cd and 15% Mg), and adds 0.10. The polar vibrations' mean frequency, weighted by what each adds and taken over inverse squares, is 151 cm⁻¹.", "The lowest optical vibration's kinetic energy is 60% Se, 25% Cd and 15% Mg, and the highest one's 86% Mg and 14% Se."]}, "run_times": {"this_property": ["r²SCAN+rVV10 finite-difference Γ-point phonons with their ground state (4 atoms, 196 k-points): 21 s on 16 vCPUs (AMD EPYC).", "r²SCAN DFPT permittivity and Born charges with their ground state (4 atoms, 196 k-points, further k-points of its own for the field's response): 46 s on 4 vCPUs (AMD EPYC).", "Together these used 8.7 vCPU-minutes."]}}